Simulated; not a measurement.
{"formula": "Sr3Ti2MoO9", "space_group": "C2/m", "property": "effective masses", "method": {"name": "r²SCAN+U without spin–orbit coupling or phonons, as the bare bands' conductivity masses, averaged over each edge's carriers at 300 K", "program": "The DFT code and BoltzTraP2 26.3.1", "known_error": "We have no test on magnets, whose masses depend strongly on the functional and the U."}, "notes": ["A carrier's mass is the harmonic mean over directions.", "The distance to the next band is the least at one k-point, among the states within 0.1 eV of the edge.", "The moments are held in their order, which a real crystal may have lost at 300 K. Another order, even of nearly the same energy, can halve or double a heavy mass.", "Values are capped at 50 mₑ. A heavier mass is only rough, and the interpolation's noise can make it far too light.", "These masses can depend strongly on the U, and with the same U two codes differed by a quarter in one of our tests. Real carriers in such a crystal may hop as small polarons, which are left out.", "The remaining notes are on the crystal's structure and ground state.", "The gap in r²SCAN+U may be too narrow, but a U on Mo or W can also open a gap in a crystal that is really a metal.", "r²SCAN+U can choose the wrong magnetic order, or give one to a crystal that really has none.", "With a U, an order of the d orbitals can distort a crystal far more than it really does."], "caution": "Some of these results are doubtful; see the notes after them.", "structure": {"cell": {"a": 9.687, "b": 5.559, "c": 6.848, "beta": 90.68}, "sites": [["Sr", "2a", 0, 0, 0], ["Sr", "4i", 0.3334, 0, 0.6704], ["Ti", "4i", 0.3325, 0, 0.164], ["Mo", "2c", 0, 0, 0.5], ["O", "2b", 0, 0.5, 0], ["O", "4e", 0.25, 0.25, 0], ["O", "4i", 0.1739, 0, 0.3296], ["O", "8j", 0.0809, 0.2522, 0.6713]], "relaxed_in": "r²SCAN+U (U = 1.4 eV on Ti and 2.7 eV on Mo)", "starting_structure": "a calculated one from the Alexandria database"}, "values": {"electron_mass_mₑ": 0.65, "electron_masses_by_direction_mₑ": {"along b": 0.42, "at 20° from [101]": 0.45, "along [10−1]": "over 50"}, "electron_density_of_states_mass_mₑ": 1.4, "effective_density_of_conduction_states_at_300_K_per_cm3": 4.1e+19, "distance_to_the_next_conduction_band_of_its_spin_eV": 0.46, "hole_mass_mₑ": 2.3, "hole_masses_by_direction_mₑ": {"at 3° from [10−1]": 1.0, "at 17° from [101]": 6.6, "along b": 6.8}, "hole_density_of_states_mass_mₑ": 4.3, "effective_density_of_valence_states_at_300_K_per_cm3": 2.2e+20, "distance_to_the_next_valence_band_of_its_spin_eV": 0.01}, "ground_state": {"method": "r²SCAN+U", "program": "dft", "energy_above_hull_meV_per_atom": 7, "magnetic_order": "antiferromagnetic"}, "notes_on_the_results": {"notes": ["Electrons: 0.42 mₑ along b, 0.45 at 20° from [101] and 65 along [10−1], with a harmonic mean of 0.65. Their density-of-states mass, with all bands and valleys, is 1.38 mₑ. At the edge's own wavevector, the next band of its spin lies 0.50 eV higher. Among the states within 0.1 eV of the edge, that vertical distance falls to about 0.46 eV.", "The real crystal may be a metal, without these band edges.", "The magnetic cell is twice as large as the crystal's primitive cell. That folds the bands, so the next band can be the same one, brought from another wavevector.", "The remaining notes are on the crystal's structure and ground state.", "The crystal's relaxation began in space group P-3m1 with 15 atoms in the primitive cell, and didn't keep that symmetry."]}, "run_times": {"this_property": ["r²SCAN+U single point with band energies, 5 runs (30 atoms, 120 k-points, spin-polarised): from 57 s (bands at 92 k-points) to 2.1 min (bands at 320 k-points) on 16 vCPUs (AMD EPYC), summing to 9.1 min.", "BoltzTraP2, band interpolation and Boltzmann transport (30 atoms, 8 bands, 622 irreducible k-points): 10 s on 4 vCPUs (AMD EPYC).", "Together these used 2.4 vCPU-hours."]}}